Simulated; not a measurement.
{"formula": "GaAlAs2", "space_group": "I-42d", "property": "spin–orbit splittings at the band edges", "method": {"name": "r²SCAN with spin–orbit coupling", "program": "dft", "known_error": "In our tests on 11 semiconductors with no atom heavier than tellurium, r²SCAN's split-off energies were typically 5% under the measured ones (in Carrier and Wei, arXiv:cond-mat/0403409), while its gaps are usually too narrow, and its spin splittings have had only one test against measurement (Sakano et al., arXiv:1205.3005)."}, "notes": ["The bands, and so the gap, were made self-consistent with spin–orbit coupling, with no atom moved.", "The remaining notes are on the crystal's structure and ground state.", "The gap in r²SCAN is typically 20 to 30% too narrow, by our tests."], "values": {"r²SCAN_gap_without_the_coupling_eV": 1.79, "r²SCAN_gap_with_the_coupling_eV": 1.7, "valence_top_at": "Γ", "conduction_bottom_at": "Γ", "valence_split_off_energy_eV": 0.31, "valence_spin_splitting_meV": 0, "valence_spin_splitting_coefficient_α_eV_Å": "under 0.05", "conduction_spin_splitting_meV": 0, "conduction_spin_splitting_coefficient_α_eV_Å": "under 0.05"}, "structure": {"cell": {"a": 5.672, "c": 11.349}, "sites": [["Ga", "4a", 0, 0, 0], ["Al", "4b", 0, 0, 0.5], ["As", "8d", 0.2501, 0.25, 0.125]], "relaxed_in": "r²SCAN", "starting_structure": "a calculated one from the Alexandria database"}, "ground_state": {"method": "r²SCAN", "program": "dft", "energy_above_hull_meV_per_atom": 4, "magnetic_order": "none"}, "notes_on_the_results": {"notes": ["Without the coupling, the valence edge at Γ has three levels within 4.5 meV. With it, the second pair of levels there lies 3.1 meV lower than the first, and the third 310 meV lower. That fits one threefold level which the crystal field has split, with a split-off energy of 308 meV, though the levels' orbitals weren't examined.", "Without the coupling, the conduction edge isn't a threefold level that lies clear of the other bands, so it gets no split-off energy.", "Spins at the valence edge: the band's two branches lie within 1 meV of each other. Near Γ they have no splitting that is linear in k, or one with a coefficient under 0.05 eV Å.", "Spins at the conduction edge: the band's two branches lie within 1 meV of each other. Near Γ they have no splitting that is linear in k, or one with a coefficient under 0.05 eV Å."]}, "run_times": {"this_property": ["r²SCAN+SOC single point with band energies (8 atoms, 75 k-points, with a search for the band edges over many further k-points): 20 s on 16 vCPUs (AMD EPYC)."]}}